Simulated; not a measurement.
{"formula": "Zr2N", "space_group": "P4_2/mnm", "property": "band gap", "method": {"name": "HSE06, without phonons or spin–orbit coupling", "program": "dft", "known_error": "In our tests HSE06 closed several narrow gaps, of up to 0.3 eV, and an optical one of 0.75 eV. A zero can also be false where the real crystal has a lower symmetry."}, "notes": ["The calculation keeps the crystal's symmetry, so it could miss a gap that needs orbitals or charges to order, or atoms to pair."], "values": {"band_gap_eV": 0.0}, "structure": {"cell": {"a": 5.414, "c": 3.303}, "sites": [["Zr", "4f", 0.2967, 0.2967, 0], ["N", "2a", 0, 0, 0]], "relaxed_in": "r²SCAN", "starting_structure": "a calculated one from the Materials Project"}, "ground_state": {"method": "r²SCAN", "program": "dft", "energy_above_hull_meV_per_atom": 0, "band_gap_eV": 0.0, "magnetic_order": "none"}, "run_times": {"this_property": ["HSE06 single point with band energies (6 atoms, 200 k-points, bands at 6 k-points): 67 s on 16 vCPUs (AMD EPYC)."]}}